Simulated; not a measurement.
{"subject": "Diffusion of one Os adatom on bare NiSi(010), in the setting Pnma, whose b is the shortest axis", "series": ["Adatoms on bare NiSi(010), in the setting Pnma, whose b is the shortest axis, in which the adatom changes", "Os adatoms on bare faces of compounds and semiconductors, in which the substrate changes"], "substrate": "The cell has Ni₄₀Si₄₀ and one adatom, in 10.18 × 11.09 Å at 90°, and is 22.1 Å high. The slab was cut from the bulk crystal, with 5 atomic layers. The lowest 2 are held at the bulk's places. Its lattice constants are r²SCAN+rVV10's. This five-layer slab takes a (1×2) distortion of up to 0.5 Å, which is calculated and not a measured one, and an adsorbate can change it. So a structure in which the slab's atoms have moved far can count some of that gain as binding. The clean slab was relaxed in each semilocal method, also from one random shake, which found nothing lower by over 0.02 eV.", "method": {"r²SCAN+rVV10": "Plane-wave PAW in the DFT code, with a cutoff of 570 eV (the middle of a smooth one), 3 × 3 k-points centred on Γ, Gaussian smearing of 0.15 eV extrapolated to zero, and a dipole correction. Spin is collinear, with a free moment. Each site and saddle is converged to 0.03 eV/Å on DFT's own forces, and each saddle's DFT curvature along its path is negative or nearly zero, unless a doubt says otherwise. Forces had an SCF tolerance of 1e-6 eV an atom, which is looser than the default. Each energy had the default, and the program's search for lower electronic states.", "rev-vdW-DF2": "Converged in the same way in the same cell, with a cutoff of 420 eV. Its points began at r²SCAN+rVV10's, and it had no search of its own for other sites or paths.", "RPBE": "Converged in the same way in the same cell, with a cutoff of 420 eV. Its points began at r²SCAN+rVV10's, and it had no search of its own for other sites or paths.", "search": "The learned potential PET-OMat-S v1.0.0 and then PET-MAD-S v1.6.0, corrected to this case's 69 r²SCAN+rVV10 points, proposed the structures. From 25 unlike places it found 2 sites and traced 4 paths between sites. Exchange with the surface's atoms isn't covered. Every energy here is DFT's, but which sites a saddle joins, and the stability of each point in other directions, rest on that corrected potential.", "left_out": "The energies have no zero-point or thermal part, and no spin–orbit coupling. The cell is neutral, and the surface has no defects but those named."}, "known_errors": ["Against 87 measured barriers on flat faces, mostly of metals, r²SCAN+rVV10's median error is 26% (0.08 eV), more often too high than too low, which misses our mark of 20%. Between cases that share an adatom or a substrate and differ by over 0.1 eV, it has the right order in 169 of 186 pairs, with a mean error of 47% of the mean difference. The measurements have errors too, and those of different laboratories sometimes differ severalfold. Only 9 of them aren't on metals (Ge(001), Si(001), TiO2(110), graphene), and there the median error is 31% (0.09 eV), or 26% in PBEsol.", "Against 26 measured adsorption energies of metal atoms, nearly all on metals, r²SCAN+rVV10's median error is 26% (0.53 eV; always guessing the measured median gives 15%), and it binds too strongly in 21. That misses our mark of 10%.", "A harder search from other starts, begun on another potential, was made for 19 random cases of this sort (4 slower ones, on the less symmetric faces above all, had not ended, and may do worse). It changed 1 of 18 barriers by over 0.03 eV (+0.12 eV), and 3 more had a value in only one of the searches. Rearranged structures are only met by chance, and it met one over 0.1 eV below the usual search's lowest in 4 of those cases. In one its lowest site was 0.1 eV (3%) lower.", "Thicker or wider slabs of this sort weren't tried with an adatom."], "meanings": "An adsorption energy is from the clean slab and the free atom, and is negative where the atom binds. A barrier for hopping is the highest saddle on the lowest route that was found from the adatom's lowest site to a copy of it, less that site's energy. A structure counts as rearranged, and not as a site, if an atom of the slab has left its place, or if the adatom lies over 2 Å below where it would touch the slab from above (by covalent radii).", "doubts": ["Some of these results are doubtful; see the notes after them."], "energies_eV": {"barrier for hopping, in the easiest direction": {"r²SCAN+rVV10": 1.625, "rev-vdW-DF2": 1.39, "RPBE": 1.487}, "barrier for hopping, in any other direction": {"r²SCAN+rVV10": 2.464, "rev-vdW-DF2": 2.363, "RPBE": 2.308}, "adsorption energy": {"r²SCAN+rVV10": -8.154, "rev-vdW-DF2": -8.212, "RPBE": -7.258}}, "agreement_between_methods": ["The barrier for hopping spans 0.235 eV among these 3 methods, or 16% of their mean size.", "The adsorption energy spans 0.954 eV among these 3 methods, or 12% of their mean size.", "They agree on the sign of each energy that more than one of them gives."], "rates_per_second": {"about": "At 25, 100, 250 and 400 °C, for crossing one copy of that saddle from the site that its barrier counts from, by transition-state theory with no tunnelling or recrossing. Every method takes r²SCAN+rVV10's prefactors, which treat the adatom alone, on a held slab, as a quantum harmonic oscillator. The prefactors haven't been checked against measurements, and an error of 0.1 eV in a barrier changes a rate 49-fold at 25 °C and 5.6-fold at 400 °C.", "hopping, in the easiest direction": {"prefactor": "5.1e12, 5.0e12, 5.0e12, 5.0e12 (assumed to be that for hopping in any other direction, so these rates may be tenfold off or more)", "r²SCAN+rVV10": "1.7e-15, 5.7e-10, 1.1e-3, 3.4e0", "rev-vdW-DF2": "1.6e-11, 8.5e-7, 2.0e-1, 2.0e2", "RPBE": "3.7e-13, 4.2e-8, 2.4e-2, 3.7e1", "fastest_over_slowest": "9.4e3, 1.5e3, 1.8e2, 57"}, "hopping, in any other direction": {"prefactor": "5.1e12, 5.0e12, 5.0e12, 5.0e12 (from vibrations of 4.4, 4.8 and 4.9 THz at the site, and 4.3 and 4.8 THz across the saddle)", "r²SCAN+rVV10": "1.1e-29, 2.6e-21, 9.1e-12, 1.8e-6", "rev-vdW-DF2": "5.8e-28, 6.1e-20, 8.6e-11, 1.0e-5", "RPBE": "4.9e-27, 3.4e-19, 2.9e-10, 2.6e-5", "fastest_over_slowest": "4.3e2, 1.3e2, 32, 15"}}, "routes_in_r²SCAN+rVV10": {"barrier for hopping, in the easiest direction": "On the corrected potential the route has 2 moves, of 4.4 and 4.4 Å, and advances by (-5.1, 0.0) Å. At its highest saddle it is mostly the surface's atoms that move.", "barrier for hopping, in any other direction": "On the corrected potential the route has 4 moves, of 3.2, 4.4, 3.2 and 4.4 Å, and advances by (5.1, -11.1) Å."}, "sites_and_saddles_in_r²SCAN+rVV10": {"lowest site": {"nearest_neighbours_A": "1 Si at 2.29, 1 Si at 2.31, 1 Si at 2.34, 1 Ni at 2.51, 1 Si at 2.55, 1 Ni at 2.60, 1 Ni at 2.69", "height_over_the_clean_slab's_outermost_atom_A": 0.48, "most_displaced_atom_of_the_slab": "Ni, by 0.55 Å", "adatom's_Bader_charge_e": -1.42, "adatom's_Hirshfeld_moment_muB": 0.0, "change_in_the_work_function_eV": 0.1, "atoms_around_the_adatom_A": "Os 0.00 0.00 0.00; Si -0.13 1.16 -1.97; Si -2.27 0.24 -0.30; Si 0.33 -2.29 -0.35; Ni 1.13 2.24 -0.20; Si 2.48 0.42 -0.38; Ni 1.30 -0.77 -2.11; Ni -1.25 -1.35 -1.96; Ni -1.32 2.56 -0.47; Ni -1.38 -3.80 -0.50; Si 2.11 2.76 -2.14; Si 2.15 -2.91 -1.98"}, "saddle of the hop in the easiest direction": {"energy_over_the_lowest_site_eV": 1.625, "nearest_neighbours_A": "1 Si at 2.25, 1 Si at 2.36, 1 Si at 2.37, 1 Ni at 2.42, 1 Ni at 2.52, 1 Ni at 2.70", "height_over_the_clean_slab's_outermost_atom_A": 0.17, "most_displaced_atom_of_the_slab": "Si, by 1.40 Å, with its neighbours 1 Ni at 2.24, 1 Ni at 2.27, 1 Si at 2.37, 1 Ni at 2.49, 1 Ni at 2.50, 1 Si at 2.51 Å", "adatom's_Bader_charge_e": -1.28, "adatom's_Hirshfeld_moment_muB": 0.0, "change_in_the_work_function_eV": 0.1, "adatom's_rough_share_of_the_motion_along_the_path": 0.18, "atoms_around_the_adatom_A": "Os 0.00 0.00 0.00; Si 1.19 -0.33 -1.88; Si -1.05 -2.09 0.30; Si -1.16 1.30 -1.61; Ni 0.97 2.21 0.11; Ni -2.51 0.15 -0.18; Ni 2.68 0.25 -0.17; Ni 0.29 -2.46 -1.69; Ni -2.24 -1.85 -1.82; Ni 0.30 3.02 -2.00; Ni 0.21 0.90 -3.53; Si 1.94 -3.21 -0.16; Si -0.65 -1.31 -3.48; Ni 2.85 -1.87 -1.77; Si -3.17 2.26 -0.21; Si 3.19 2.39 0.40; Ni -2.32 0.21 -3.44; Si -0.46 4.16 -0.11"}, "saddle of the hop in another direction": {"energy_over_the_lowest_site_eV": 2.464, "nearest_neighbours_A": "1 Si at 2.22, 1 Si at 2.23, 1 Ni at 2.76", "height_over_the_clean_slab's_outermost_atom_A": 1.34, "most_displaced_atom_of_the_slab": "Si, by 0.54 Å", "adatom's_Bader_charge_e": -1.21, "adatom's_Hirshfeld_moment_muB": 1.39, "cell's_moment_muB": 1.48, "change_in_the_work_function_eV": -0.06, "adatom's_rough_share_of_the_motion_along_the_path": 0.87, "atoms_around_the_adatom_A": "Os 0.00 0.00 0.00; Si 1.37 1.06 -1.39; Si -1.48 -1.02 -1.33; Ni -0.50 2.37 -1.32; Ni -0.39 0.30 -2.97; Ni 2.01 -2.39 -1.38; Ni -0.55 -3.12 -1.43; Si 0.47 -1.85 -2.94; Ni 2.16 -0.33 -3.02; Si -2.05 1.85 -2.93; Ni 2.10 3.16 -1.50; Si 3.78 -1.00 -1.33"}}, "clean_surface": {"work_function_eV": {"r²SCAN+rVV10": 4.83, "rev-vdW-DF2": 4.97, "RPBE": 4.65}, "top_layer's_d_band_centre_from_the_Fermi_level_eV": {"r²SCAN+rVV10": {"Ni": -1.93}}}, "free_atom": {"moment_muB": {"r²SCAN+rVV10": 4.0, "rev-vdW-DF2": 4.0, "RPBE": 4.0}}, "notes_on_the_results": {"doubts": ["At the saddle of the hop in another direction an atom far from the adatom has moved by 0.5 Å, so its energy probably depends on the cell's size."]}, "run_times": ["r²SCAN+rVV10 relaxation of a clean slab (80 atoms): 416 s on 16 vCPUs (AMD EPYC).", "search for sites and paths on the learned potential PET-OMat-S v1.0.0 (81 atoms): 1,112 s on 8 vCPUs (AMD EPYC).", "r²SCAN+rVV10 single points that steer the search in the DFT code, 17 runs (81 atoms): 12 to 26 s each on one H100.", "search for sites and paths on the learned potential PET-MAD-S v1.6.0, corrected to the DFT points so far, 6 runs (81 atoms): 559 to 1,553 s each on 8 vCPUs (AMD EPYC, Intel Xeon).", "r²SCAN+rVV10 points that settle a minimum, and its search for lower states, in the DFT code, 3 runs (81 atoms): 42 to 54 s each on one H100.", "r²SCAN+rVV10 points that settle a saddle, and its search for lower states, in the DFT code, 8 runs (81 atoms): 51 to 97 s each on one H100.", "r²SCAN+rVV10 single point of a clean slab, with the search for lower states, in the DFT code (80 atoms): 942 s on 16 vCPUs (Intel Xeon).", "r²SCAN+rVV10 states of a free atom in the DFT code (1 atoms): 363 s on 8 vCPUs (AMD EPYC).", "r²SCAN+rVV10 single points for the adatom's vibrations in the DFT code, 2 runs (81 atoms): 34 to 45 s each on one H100.", "rev-vdW-DF2 relaxation of a clean slab, 2 runs (80 atoms): 69 to 359 s each on 16 vCPUs (AMD EPYC).", "rev-vdW-DF2 single point of a clean slab, with the search for lower states, in the DFT code (80 atoms): 268 s on 16 vCPUs (AMD EPYC).", "rev-vdW-DF2 states of a free atom in the DFT code (1 atoms): 43 s on 8 vCPUs (AMD EPYC).", "rev-vdW-DF2 points that settle a saddle, and its search for lower states, in the DFT code, 6 runs (81 atoms): 50 to 79 s each on one H100.", "rev-vdW-DF2 points that settle a minimum, and its search for lower states, in the DFT code, 2 runs (81 atoms): 34 to 85 s each on one H100.", "RPBE relaxation of a clean slab, 2 runs (80 atoms): 72 to 284 s each on 16 vCPUs (AMD EPYC).", "RPBE single point of a clean slab, with the search for lower states, in the DFT code (80 atoms): 242 s on 16 vCPUs (AMD EPYC).", "RPBE states of a free atom in the DFT code (1 atoms): 55 s on 8 vCPUs (AMD EPYC).", "RPBE points that settle a saddle, and its search for lower states, in the DFT code, 6 runs (81 atoms): 50 to 101 s each on one H100.", "RPBE points that settle a minimum, and its search for lower states, in the DFT code, 2 runs (81 atoms): 44 to 56 s each on one H100."]}